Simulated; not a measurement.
{"formula": "CsYSe4", "space_group": "P4/nbm", "property": "relaxed structure and formation energy", "method": {"name": "r²SCAN+rVV10", "program": "dft"}, "notes": ["A learned potential took the relaxation's first steps, and DFT finished it. No distortion of lower symmetry was looked for, except any that an order of spins or orbitals brings, so the crystal may be unstable against one.", "The hull is built from a list of measured and predicted phases of these elements, in the same method. Most of those were relaxed by a learned potential and then loosely by DFT, which in a few left the potential's cell as it was.", "In our tests the cohesive energies of 22 transition metals missed by 0.4 eV per atom on average, and a compound carries its elements' errors in proportion.", "The formation energy is relative to bcc Cs, hcp Y (ferromagnetic in r²SCAN+rVV10, unlike the real metal; the moments lower that metal by about 40 meV per Y atom) and trigonal Se.", "Our list of phases has no other structure of this formula, so none was compared."], "caution": "Some of these results are doubtful; see the notes after them.", "structure": {"origin_choice": 2, "cell": {"a": 6.27, "c": 8.908}, "sites": [["Cs", "2a", 0.25, 0.25, 0], ["Y", "2b", 0.25, 0.25, 0.5], ["Se", "8m", 0.1146, 0.8854, 0.309]], "relaxed_in": "r²SCAN+rVV10", "before_relaxation": {"source": "a calculated one, made by putting other elements into a structure from the Materials Project or the Crystallography Open Database and relaxing it with the learned potential PET-OMat", "space_group": "P4/nbm", "origin_choice": 2, "cell": {"a": 6.322, "c": 9.089}, "sites": [["Cs", "2a", 0.25, 0.25, 0], ["Y", "2b", 0.25, 0.25, 0.5], ["Se", "8m", 0.1138, 0.8862, 0.3114]]}}, "values": {"formation_energy_eV_per_atom": -1.384, "energy_above_hull_meV_per_atom": 0, "cohesive_energy_eV_per_atom": 4.04, "band_gap_eV": 0.77, "gap_is_direct": false, "least_direct_gap_eV": 1.44, "density_g_per_cm3": 5.1, "volume_Å3_per_atom": 29.18, "magnetic_order": "none", "dimensions_of_bonding": 3, "is_polar": false, "nearest_neighbours_Å": {"Se–Se": 2.4, "Y–Se": 2.97, "Cs–Se": 3.68}, "neighbours": {"Cs": "8 Se at 3.68 Å", "Y": "8 Se at 2.97 Å [YSe₈ square antiprism]", "Se": "1 Se at 2.40 Å, 2 Y at 2.97 Å and 2 Cs at 3.68 Å"}, "lowest_mixture_of_other_formulas": [{"formula": "CsSe4", "space_group": "Pbcm", "share_of_atoms": 0.476, "formation_energy_eV_per_atom": -0.534, "structure_is_from": "the Materials Project"}, {"formula": "CsY3Se5", "space_group": "Pnma", "share_of_atoms": 0.429, "formation_energy_eV_per_atom": -2.151, "structure_is_by_analogy": true}, {"formula": "CsYSe2", "space_group": "R-3m", "share_of_atoms": 0.095, "formation_energy_eV_per_atom": -2.045, "structure_is_by_analogy": true}], "energy_above_that_mixture_meV_per_atom": -13}, "notes_on_the_results": {"notes": ["Through its 8 Se, Y shares edges with 4 Y. That count leaves out Cs.", "The relaxed crystal is itself among the listed phases, one from Alexandria.", "No moments survive from a start with parallel spins.", "The band gap is indirect, from Γ to a point near k = (0.28, 0.28, 0.01). The least direct gap lies at Γ. Here k is in the reciprocal axes of the conventional cell.", "At its size, the gap in r²SCAN+rVV10 is typically 20 to 40% too narrow, by our tests, and can be under half the real one."], "on_the_method": {"known_error": "On compounds with a large volume per atom in our tests, it missed measured formation enthalpies by 0.06 eV per atom and volumes by 1.7% on average. Its competing phases and elements may have used any of our builds. Put on one zero, their energies agreed within 0.13 meV per atom in nine of ten, but about one magnetic run in fifty ended in another state."}}, "run_times": {"relaxation_and_ground_state": ["The learned potential PET-MAD, first guess at the structure, which DFT may not use (12 atoms): 11 s on 4 vCPUs (AMD EPYC).", "r²SCAN+rVV10 single point, 2 runs (12 atoms): 13 s (108 k-points) and 14 s (36 k-points, spin-polarised) on 4 vCPUs (AMD EPYC).", "r²SCAN+rVV10 single point (12 atoms, 256 k-points): 7 s on 16 vCPUs (AMD EPYC).", "r²SCAN+rVV10 relaxation (12 atoms, 64 k-points, 5 steps): 10 s on 16 vCPUs (AMD EPYC).", "r²SCAN+rVV10 single point with band energies (12 atoms, 64 k-points, bands at 62 k-points): 6 s on 16 vCPUs (AMD EPYC).", "r²SCAN+rVV10 single point with band energies, 2 runs (12 atoms, 64 k-points): 9 s (bands at 11 k-points) and 11 s (bands at 14 k-points) on 4 vCPUs (AMD EPYC).", "Together these used 10 vCPU-minutes."]}}